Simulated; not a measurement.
{"material": "amorphous W₄₀Ni₂₅P₂₅Si₁₀", "nominal_atomic_percent": {"Ni": 25.0, "P": 25.0, "Si": 10.0, "W": 40.0}, "how_its_cells_were_made": "The learned potential PET-MAD-S 1.6 cooled 6 melts of about 100 atoms (starting temperature 2200 to 2500 K) at 24 to 28 K/ps, with its pressure corrected to DFT's, to 45% of their starting temperature, and then to 300 K in a few ps. VASP, in r²SCAN at one k-point, without spin, then relaxed each glass's atoms and volume at 0 K. So fast a quench leaves more disorder than a real glass has, and the composition may really crystallise or unmix.", "cells": 6, "density": {"method": "The volume that VASP's r²SCAN gave after the learned potential's quench.", "known_error": "Against 31 measured amorphous metals it was 3% high on average, and its root-mean-square error in a change was 9%.", "g_per_cm3": 12.0}, "resistivity": {"method": "Calculated by the Kubo–Greenwood formula, in r²SCAN without spin, by our plane-wave PAW DFT code, at 500 eV on a shifted 3×3×3 mesh. The formula's delta function is broadened to a half-width of 0.1 eV at 1/e of its height. The cells' conductivities are averaged over the axes and then over the cells. The structure is VASP's relaxed one, with no thermal motion, so the temperature enters only by the Fermi function. Spin–orbit coupling, localisation beyond the cell, and a real sample's impurities, voids and surfaces are left out.", "known_error": "It narrowly missed our bar on 93 measured amorphous metals with under 40% of Mn, Fe and Co. It was about 10% low on average, and the root-mean-square error of the logarithm was 26% (32% among films), against 53% for one constant. By a split made afterwards, the 71 that are based on transition metals give 21% against 28%, with 83% of clearly different pairs in the right order, where our bar is 85%. All ten that measure over 300 µΩ cm came out at 0.4 to 0.7 of that. Only one of the 93 held nitrogen, and none was a boride or phosphide of an early transition metal.", "numerical_tests": "In tests on other cells, a 4×4×4 mesh moved seven resistivities by −2 to +7%. In PBEsol, 200 atoms moved three glasses' by about 1%, and raised a better conductor's by 19%. Our own sum on VASP's matrix elements agreed within 3% in three cells, in r²SCAN and PBEsol.", "cautions": ["Some of these results are doubtful; see the notes after them."], "at_300_k_microohm_cm": 218.0, "its_standard_error_over_the_cells": 8.0, "by_cell_microohm_cm": {"1": 192.0, "2": 215.0, "3": 215.0, "4": 211.0, "5": 246.0, "6": 241.0}, "at_other_broadenings_microohm_cm": {"0.05 eV": 234.0, "0.2 eV": 209.0, "0.4 eV": 197.0}, "notes_on_the_results": {"cautions": ["In cells 2, 3 and 5, the program found no broadening at which the conductivity is level at 300 K.", "The ten checked alloys that were calculated at over 200 µΩ cm came out at 0.5 to 1.4 of their measured values, and mostly too low."]}}, "thermal_conductivity": {"method": "The electrons' part is from the same Kubo–Greenwood sums, in r²SCAN without spin, by our plane-wave PAW DFT code. The vibrations' part is by the harmonic theory of Allen and Feldman, in r²SCAN without spin, by our plane-wave PAW DFT code. That relaxed the atoms of cells 1 and 2 again, and found the force constants by perturbation theory, at 500 eV and Γ with the levels smeared by 0.2 eV. They were interpolated to 4×4×4 wavevectors, and the theory's delta function was given a standard deviation of 0.58 to 0.61 meV. The structure is frozen at every temperature. Anharmonicity and the long free paths of sound waves are left out.", "known_error": "It failed our check on 17 totals from laboratories, with a root-mean-square error of the logarithm of 44%, against 42% for a guess from one resistivity for all. Without one paper's three Fe–Sn films, whose values are indirect, those are 27 and 39%. By a split made afterwards, the seven non-magnetic ones, all bulk glasses of Zr or Pd, give 9 and 15%, but are too few to judge by. The electrons' part has the resistivity's error. In five non-magnetic glasses the vibrations' part was 0.4 to 0.8 of what the measured total leaves after the Wiedemann–Franz law. Only room temperature was compared.", "total_at_300_k_w_per_m_k": 3.78, "electrons_part_at_300_k_w_per_m_k": 3.32, "their_lorenz_number_v2_per_k2": 2.41e-08, "vibrations_part_at_300_k_w_per_m_k": 0.47, "total_by_temperature_w_per_m_k": {"100 K": 1.5, "150 K": 2.09, "200 K": 2.66, "250 K": 3.22, "300 K": 3.78, "400 K": 4.93, "500 K": 6.1, "600 K": 7.29}}, "thermopower": {"method": "The same Kubo–Greenwood sums, in r²SCAN without spin, by our plane-wave PAW DFT code.", "known_error": "It isn't converged in the mesh or the broadening, and halving or doubling that flipped its sign in about a third of 270 alloys. In three papers' nine glasses, eight of them based on Ca or Ga, its sign was right, and its root-mean-square error was 4 µV/K, against 6 for guessing zero. It didn't follow their changes with composition.", "at_300_k_microvolt_per_k": -1.9, "its_standard_error_over_the_cells": 0.8, "at_other_broadenings_microvolt_per_k": {"0.05 eV": -0.5, "0.2 eV": -1.1}}, "density_of_states": {"method": "Our sums over the same levels, in r²SCAN without spin, by our plane-wave PAW DFT code, each broadened by exp(−x²/s²) with s = 0.15 eV, and counting both spins.", "known_error": "It wasn't checked against measurements. A measured Sommerfeld coefficient is larger than the bare one, by the electrons' coupling to vibrations and spins.", "at_the_fermi_level_per_ev_and_atom": 0.48, "bare_sommerfeld_coefficient_mj_per_k2_and_mole_of_atoms": 1.1, "by_depth_below_the_fermi_level_per_ev_and_atom": {"0.5 eV": 0.59, "1 eV": 0.78, "1.5 eV": 1.02, "2 eV": 1.15, "2.5 eV": 1.19, "3 eV": 1.18, "3.5 eV": 1.07, "4 eV": 0.84, "4.5 eV": 0.66, "5 eV": 0.57, "5.5 eV": 0.54, "6 eV": 0.47, "6.5 eV": 0.42, "7 eV": 0.38, "7.5 eV": 0.33, "8 eV": 0.26}}, "thermodynamics": {"method": "Our harmonic sums over the modes of cells 1 and 2, in r²SCAN without spin, by our plane-wave PAW DFT code, at constant volume and with no part for electrons or spins.", "known_error": "They weren't checked against measurements. They leave out anharmonicity, expansion, the glass transition and the configurational entropy.", "heat_capacity_j_per_g_k": {"100 K": 0.134, "150 K": 0.177, "200 K": 0.203, "250 K": 0.218, "300 K": 0.227, "400 K": 0.237, "500 K": 0.243, "600 K": 0.245}, "vibrational_entropy_at_300_k_j_per_k_and_mole_of_atoms": 29.8, "zero_point_energy_mev_per_atom": 39.9}, "run_times": ["r²SCAN ground state and Kubo–Greenwood sums in our DFT code, 6 runs (97 to 103 atoms): 140 to 206 s each on 16 vCPUs (AMD EPYC).", "r²SCAN relaxation, perturbation theory and Allen–Feldman sums in our DFT code, 2 runs (97 to 103 atoms): 594 to 834 s each on 16 vCPUs (AMD EPYC)."]}